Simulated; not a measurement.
{"formula": "K3LiPu2O6", "space_group": "C2/m", "property": "effective masses", "method": {"name": "r²SCAN without spin–orbit coupling or phonons, as the bare bands' conductivity masses, averaged over each edge's carriers at 300 K", "program": "The DFT code and BoltzTraP2 26.3.1"}, "notes": ["A carrier's mass is the harmonic mean over directions.", "The distance to the next band is the least at one k-point, among the states within 0.1 eV of the edge.", "The moments are held in their order, which a real crystal may have lost at 300 K. Another order, even of nearly the same energy, can halve or double a heavy mass.", "Values are capped at 50 mₑ. A heavier mass is only rough, and the interpolation's noise can make it far too light.", "In reality an actinide's 5f bands are much changed by spin–orbit coupling and by correlation, which are left out, so the figures for any edge that is made of them are only a rough guide.", "The remaining notes are on the crystal's structure and ground state.", "A partly filled 5f shell has several states in r²SCAN, and a calculation can end in one that is up to 0.1 eV per atom above the lowest, with another gap and another ranking of the magnetic orders.", "r²SCAN puts the filled 5f levels of plutonium too high and the empty ones too low, so the real gap may be much wider than r²SCAN's, as it was by 1.5 to 2 eV in our tests of three dioxides.", "With spin–orbit coupling a gap in r²SCAN is usually too narrow, so it needn't be nearer the real one than the gap without.", "r²SCAN can choose the wrong magnetic order, or give one to a crystal that really has none."], "caution": "Some of these results are doubtful; see the notes after them.", "structure": {"cell": {"a": 5.92, "b": 10.498, "c": 6.433, "beta": 107.33}, "sites": [["K", "2a", 0, 0, 0], ["K", "4g", 0, 0.3459, 0], ["Li", "2d", 0, 0.5, 0.5], ["Pu", "4h", 0, 0.1656, 0.5], ["O", "4i", 0.2098, 0, 0.6849], ["O", "8j", 0.2449, 0.3192, 0.6927]], "relaxed_in": "r²SCAN", "starting_structure": "a calculated one from the Alexandria database"}, "values": {"electron_mass_mₑ": 13, "electron_masses_by_direction_mₑ": {"along a": 4.3, "normal to the ab plane": "over 50", "along b": "over 50"}, "electron_density_of_states_mass_mₑ": 16, "effective_density_of_conduction_states_at_300_K_per_cm3": 1.5e+21, "distance_to_the_next_conduction_band_of_its_spin_eV": 0.06, "hole_mass_mₑ": 38, "hole_masses_by_direction_mₑ": {"at 7° from a": 15, "at 7° from the normal to the ab plane": "over 50", "along b": "over 50"}, "hole_density_of_states_mass_mₑ": 33, "effective_density_of_valence_states_at_300_K_per_cm3": 4.7e+21, "distance_to_the_next_valence_band_of_its_spin_eV": 0.0}, "ground_state": {"method": "r²SCAN", "program": "dft", "energy_above_hull_meV_per_atom": 38, "magnetic_order": "antiferromagnetic"}, "notes_on_the_results": {"notes": ["Electrons: 4.31 mₑ along a, 360 normal to the ab plane and 9200 along b, with a harmonic mean of 12.8. Their density-of-states mass, with all bands and valleys, is 15.5 mₑ. At the edge's own wavevector, the next band of its spin lies 0.08 eV higher. Among the states within 0.1 eV of the edge, that vertical distance falls to about 0.06 eV.", "Holes: 15.4 mₑ at 7° from a, 90 at 7° from the normal to the ab plane and 330 along b, with a harmonic mean of 38.0. Their density-of-states mass, with all bands and valleys, is 32.6 mₑ. At the edge's own wavevector, the next band of its spin lies 0.04 eV lower. Among the states within 0.1 eV of the edge, that vertical distance falls to zero.", "The gap of these bands, 1.18 eV, is well under HSE06's, 2.96, so their edges may be other states than the real ones, or have other shapes.", "The magnetic cell is twice as large as the crystal's primitive cell. That folds the bands, so the next band can be the same one, brought from another wavevector.", "The remaining notes are on the crystal's structure and ground state.", "The ground state's moments on plutonium are the spins alone, without the orbital moments that spin–orbit coupling brings. The real moments on plutonium, and their order, may be quite different, or they may vanish."], "on_the_method": {"known_error": "We have no test on magnets or on bands as narrow as its electrons' and holes', whose masses depend strongly on the functional, and whose real carriers often hop as small polarons."}}, "run_times": {"this_property": ["r²SCAN single point with band energies, 5 runs (24 atoms, 100 k-points, spin-polarised): from 91 s (bands at 2 k-points) to 5.7 min (bands at 320 k-points) on 16 vCPUs, summing to 16 min.", "BoltzTraP2, band interpolation and Boltzmann transport (24 atoms, 20 bands, 303 irreducible k-points): 5 s on 4 vCPUs (AMD EPYC).", "Together these used 4.3 vCPU-hours."]}}